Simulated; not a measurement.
{"series": "Core levels after adsorption of aldehydes and ketones on Mo(110), with half a layer of O in threefold hollows (2×1)", "what_changes": "the groups on the carbonyl", "about": "These values are gathered from the members' own records, and the series may have further members that aren't given here. A pair of members is compared in the methods that have both. The methods disagree on it if two put it in opposite orders, each by more than any stated margin, and it's otherwise too close to tell if one is within that margin. Signs are counted likewise. A percentage is null where the mean size is within the margin. Agreement between methods doesn't show that they're right.", "quantities": [{"quantity": "O 1s binding energy from the Fermi level, in eV", "methods_and_checks": ["Plane-wave PAW DFT in VASP 6.6.1, as the difference of total energies with and without a core hole, corrected on a surface for the hole's periodic images. Each functional takes the same structure, which r²SCAN+rVV10 in our DFT code relaxed, mostly from a learned potential's proposal. Each element's binding energies are tied to one measured line, so the functionals' agreement on their size shows little, and it's their changes between members that test them. The runs have a frozen core, and on our test molecules r²SCAN's 2p shifts of Al, Si, P and S were on average 6 to 7% larger than all-electron PySCF's, by up to 0.6 eV, and some metals' were off by as large a share or more. A small shift whose initial- and final-state parts nearly cancel can be off by a larger one. A member with unlike atoms of an element gives the sort that its note names. Unless the quantity names an element, that atom can be of another element from one member to the next, as the one that binds comes first. Outside metals each face has its own zero, its vacuum level, so a change of binding energy between faces includes that of their potentials, and spectra wouldn't show it as it stands. Members can differ in their site and coverage, and their own records have the known errors."], "members": [{"member": "MeCHO", "note": "1s of O in MeCHO, bonded to C, and to 2 Mo of the surface", "r²SCAN": 531.12, "RPBE": 531.19, "PBEsol": 531.38}, {"member": "acetone", "note": "1s of O in acetone, bonded to C, and to 2 Mo of the surface", "r²SCAN": 532.66, "RPBE": 532.53, "PBEsol": 532.73}, {"member": "butanal", "note": "1s of O in butanal, bonded to C, and to 2 Mo of the surface; its sort is unchecked against measurements", "r²SCAN": 531.11, "RPBE": 531.18, "PBEsol": 531.38}, {"member": "benzaldehyde", "note": "1s of O in benzaldehyde, bonded to C, and to 2 Mo of the surface; its sort is unchecked against measurements", "r²SCAN": 530.84, "RPBE": 530.91, "PBEsol": 531.11}], "agreement": {"margin": 0.1, "all methods": {"on_each_member's_sign": {"agree": 4, "disagree": 0}, "on_each_pair's_order": {"agree": 5, "disagree": 0, "too_close_to_tell": 1}}, "RPBE against r²SCAN": {"on_each_member's_sign": {"agree": 4, "disagree": 0}, "on_each_pair's_order": {"agree": 5, "disagree": 0, "too_close_to_tell": 1}, "mean_difference": 0.02, "mean_absolute_difference_as_percent_of_the_mean_size": 0.0, "mean_absolute_difference_in_changes_between_members_as_percent_of_their_mean_size": 11.0}, "PBEsol against r²SCAN": {"on_each_member's_sign": {"agree": 4, "disagree": 0}, "on_each_pair's_order": {"agree": 5, "disagree": 0, "too_close_to_tell": 1}, "mean_difference": 0.218, "mean_absolute_difference_as_percent_of_the_mean_size": 0.0, "mean_absolute_difference_in_changes_between_members_as_percent_of_their_mean_size": 11.2}}}, {"quantity": "shift of the named atom's line from the free molecule's, in eV", "methods_and_checks": ["Plane-wave PAW DFT in VASP 6.6.1, as the difference of total energies with and without a core hole, corrected on a surface for the hole's periodic images. Each functional takes the same structure, which r²SCAN+rVV10 in our DFT code relaxed, mostly from a learned potential's proposal. Each element's binding energies are tied to one measured line, so the functionals' agreement on their size shows little, and it's their changes between members that test them. The runs have a frozen core, and on our test molecules r²SCAN's 2p shifts of Al, Si, P and S were on average 6 to 7% larger than all-electron PySCF's, by up to 0.6 eV, and some metals' were off by as large a share or more. A small shift whose initial- and final-state parts nearly cancel can be off by a larger one. A member with unlike atoms of an element gives the sort that its note names. Unless the quantity names an element, that atom can be of another element from one member to the next, as the one that binds comes first. Outside metals each face has its own zero, its vacuum level, so a change of binding energy between faces includes that of their potentials, and spectra wouldn't show it as it stands. Members can differ in their site and coverage, and their own records have the known errors."], "members": [{"member": "MeCHO", "note": "1s of O in MeCHO, bonded to C, and to 2 Mo of the surface; counted from free MeCHO's O bonded to C", "r²SCAN": -2.24, "RPBE": -2.34, "PBEsol": -2.03}, {"member": "acetone", "note": "1s of O in acetone, bonded to C, and to 2 Mo of the surface; counted from free acetone's O bonded to C", "r²SCAN": -0.02, "RPBE": -0.32, "PBEsol": 0.01}, {"member": "butanal", "note": "1s of O in butanal, bonded to C, and to 2 Mo of the surface; counted from free butanal's O bonded to C; its sort is unchecked against measurements", "r²SCAN": -1.99, "RPBE": -2.06, "PBEsol": -1.76}, {"member": "benzaldehyde", "note": "1s of O in benzaldehyde, bonded to C, and to 2 Mo of the surface; counted from free benzaldehyde's O bonded to C; its sort is unchecked against measurements", "r²SCAN": -1.47, "RPBE": -1.5, "PBEsol": -1.23}], "agreement": {"margin": 0.1, "all methods": {"on_each_member's_sign": {"agree": 3, "disagree": 0, "too_close_to_tell": 1}, "on_each_pair's_order": {"agree": 6, "disagree": 0}}, "RPBE against r²SCAN": {"on_each_member's_sign": {"agree": 3, "disagree": 0, "too_close_to_tell": 1}, "on_each_pair's_order": {"agree": 6, "disagree": 0}, "mean_difference": -0.125, "mean_absolute_difference_as_percent_of_the_mean_size": 8.7, "mean_absolute_difference_in_changes_between_members_as_percent_of_their_mean_size": 11.7}, "PBEsol against r²SCAN": {"on_each_member's_sign": {"agree": 3, "disagree": 0, "too_close_to_tell": 1}, "on_each_pair's_order": {"agree": 6, "disagree": 0}, "mean_difference": 0.178, "mean_absolute_difference_as_percent_of_the_mean_size": 12.4, "mean_absolute_difference_in_changes_between_members_as_percent_of_their_mean_size": 9.1}}}, {"quantity": "C 1s binding energy from the Fermi level, in eV", "methods_and_checks": ["Plane-wave PAW DFT in VASP 6.6.1, as the difference of total energies with and without a core hole, corrected on a surface for the hole's periodic images. Each functional takes the same structure, which r²SCAN+rVV10 in our DFT code relaxed, mostly from a learned potential's proposal. Each element's binding energies are tied to one measured line, so the functionals' agreement on their size shows little, and it's their changes between members that test them. The runs have a frozen core, and on our test molecules r²SCAN's 2p shifts of Al, Si, P and S were on average 6 to 7% larger than all-electron PySCF's, by up to 0.6 eV, and some metals' were off by as large a share or more. A small shift whose initial- and final-state parts nearly cancel can be off by a larger one. A member with unlike atoms of an element gives the sort that its note names. Unless the quantity names an element, that atom can be of another element from one member to the next, as the one that binds comes first. Outside metals each face has its own zero, its vacuum level, so a change of binding energy between faces includes that of their potentials, and spectra wouldn't show it as it stands. Members can differ in their site and coverage, and their own records have the known errors."], "members": [{"member": "MeCHO", "note": "1s of C in MeCHO, bonded to H, O and C, and to 2 Mo of the surface", "r²SCAN": 284.89, "RPBE": 284.94, "PBEsol": 285.1}, {"member": "acetone", "note": "1s of C in acetone, bonded to O and 2 C", "r²SCAN": 285.59, "RPBE": 285.43, "PBEsol": 285.66}, {"member": "butanal", "note": "1s of C in butanal, bonded to H, O and C, and to 2 Mo of the surface; its sort is unchecked against measurements", "r²SCAN": 284.83, "RPBE": 284.89, "PBEsol": 285.05}, {"member": "benzaldehyde", "note": "1s of C in benzaldehyde, bonded to H, O and C, and to Mo of the surface; its sort is unchecked against measurements", "r²SCAN": 284.2, "RPBE": 284.26, "PBEsol": 284.38}], "agreement": {"margin": 0.1, "all methods": {"on_each_member's_sign": {"agree": 4, "disagree": 0}, "on_each_pair's_order": {"agree": 5, "disagree": 0, "too_close_to_tell": 1}}, "RPBE against r²SCAN": {"on_each_member's_sign": {"agree": 4, "disagree": 0}, "on_each_pair's_order": {"agree": 5, "disagree": 0, "too_close_to_tell": 1}, "mean_difference": 0.0025, "mean_absolute_difference_as_percent_of_the_mean_size": 0.0, "mean_absolute_difference_in_changes_between_members_as_percent_of_their_mean_size": 15.8}, "PBEsol against r²SCAN": {"on_each_member's_sign": {"agree": 4, "disagree": 0}, "on_each_pair's_order": {"agree": 5, "disagree": 0, "too_close_to_tell": 1}, "mean_difference": 0.17, "mean_absolute_difference_as_percent_of_the_mean_size": 0.1, "mean_absolute_difference_in_changes_between_members_as_percent_of_their_mean_size": 11.3}}}, {"quantity": "shift from the substrate's own line, of a surface atom that the species has changed, in eV", "methods_and_checks": ["Plane-wave PAW DFT in VASP 6.6.1, as the difference of total energies with and without a core hole, corrected on a surface for the hole's periodic images. Each functional takes the same structure, which r²SCAN+rVV10 in our DFT code relaxed, mostly from a learned potential's proposal. Each element's binding energies are tied to one measured line, so the functionals' agreement on their size shows little, and it's their changes between members that test them. The runs have a frozen core, and on our test molecules r²SCAN's 2p shifts of Al, Si, P and S were on average 6 to 7% larger than all-electron PySCF's, by up to 0.6 eV, and some metals' were off by as large a share or more. A small shift whose initial- and final-state parts nearly cancel can be off by a larger one. A member with unlike atoms of an element gives the sort that its note names. Unless the quantity names an element, that atom can be of another element from one member to the next, as the one that binds comes first. Outside metals each face has its own zero, its vacuum level, so a change of binding energy between faces includes that of their potentials, and spectra wouldn't show it as it stands. Members can differ in their site and coverage, and their own records have the known errors."], "members": [{"member": "MeCHO", "note": "3d5/2 of surface Mo bonded to O and 10 Mo, and to O and C of the species", "r²SCAN": 0.42, "RPBE": 0.37, "PBEsol": 0.36}, {"member": "acetone", "note": "3d5/2 of surface Mo bonded to O and 10 Mo, and to O of the species", "r²SCAN": 0.32, "RPBE": 0.28, "PBEsol": 0.28}, {"member": "butanal", "note": "3d5/2 of surface Mo bonded to O and 10 Mo, and to O and C of the species; its sort is unchecked against measurements", "r²SCAN": 0.43, "RPBE": 0.39, "PBEsol": 0.38}, {"member": "benzaldehyde", "note": "3d5/2 of surface Mo bonded to O and 10 Mo, and to O of the species; its sort is unchecked against measurements", "r²SCAN": 0.38, "RPBE": 0.33, "PBEsol": 0.33}], "agreement": {"margin": 0.1, "all methods": {"on_each_member's_sign": {"agree": 4, "disagree": 0}, "on_each_pair's_order": {"agree": 0, "disagree": 0, "too_close_to_tell": 6}}, "RPBE against r²SCAN": {"on_each_member's_sign": {"agree": 4, "disagree": 0}, "on_each_pair's_order": {"agree": 1, "disagree": 0, "too_close_to_tell": 5}, "mean_difference": -0.045, "mean_absolute_difference_as_percent_of_the_mean_size": 11.6, "mean_absolute_difference_in_changes_between_members_as_percent_of_their_mean_size": null}, "PBEsol against r²SCAN": {"on_each_member's_sign": {"agree": 4, "disagree": 0}, "on_each_pair's_order": {"agree": 0, "disagree": 0, "too_close_to_tell": 6}, "mean_difference": -0.05, "mean_absolute_difference_as_percent_of_the_mean_size": 12.9, "mean_absolute_difference_in_changes_between_members_as_percent_of_their_mean_size": null}}}]}